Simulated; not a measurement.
{"formula": "La2YbH8", "space_group": "Immm", "property": "optical response and colour of a metal", "method": {"name": "r²SCAN", "program": "dft", "known_error": "In our tests on 21 metals, its reflectance near 633 nm missed the measured one by 4 percentage points in the median, but by 19 to 28 in copper, TiN and AuAl₂, and in an earlier test by 38 in VN."}, "notes": ["The spectrum is that of independent particles, without local fields or spin–orbit coupling. The free electrons' damping isn't calculated, but taken as 0.1 eV. The transitions between bands are smeared by 0.1 eV, and their lifetimes, which would smooth peaks and dips, are left out.", "A reflectance is a flat surface's at normal incidence, and the colour is that of its mirror reflection in daylight. They and ε are means over polarisations. The film is free-standing and has that mean ε, and the sunlight is AM1.5G. The sphere is far smaller than the wavelength, and a value for a range is a mean over photon energy.", "These are the figures of the magnetic order that is given, and can change much with that order. The plasma energy and colour can be far off if the moments are false. Correlation, which makes the electrons of a narrow f band heavier, is left out, so the real plasma energies are probably lower. r²SCAN misplaces the f levels of La and Yb, so the transitions from or to them are unreliable.", "The lowest plasmon is taken as the first energy at which ε₁ rises through zero with an ε₂ under 2, or under 5 if that zero is sharp. The strongest peak of energy loss can lie far higher. Over 8 eV ε₁ often grazes zero, so the plasmon can be many eV wide, and another zero could have counted. Its energy hasn't been tested against measurement.", "The remaining notes are on the crystal's structure and ground state.", "r²SCAN binds trivalent Yb too weakly, by about 0.6 eV for each Yb atom beyond its usual error, and divalent YbCl₂ by 0.4, in our tests against measurement."], "caution": "The crystal's structure or ground state is in some doubt; see the notes after the results.", "values": {"unscreened_plasma_energy_of_free_electrons_eV": 1.08, "least_unscreened_plasma_energy_over_polarisations_eV": 0.96, "polarisation_of_plasmon_and_onset": "along a", "lowest_plasmon_eV": 14.49, "interband_onset_eV": null, "reflectance_percent": {"450 nm": 26, "550 nm": 19, "633 nm": 19, "650 nm": 19}, "permittivity_at_633_nm": {"ε1": 5.5, "ε2": 2.2}, "interband_ε2": {"0.5 eV": 5.3, "0.75 eV": 3.0, "1 eV": 2.4, "1.25 eV": 2.5, "1.5 eV": 2.8, "2 eV": 2.0, "3 eV": 4.2, "5 eV": 6.2}, "colour_CIELAB": {"L*": 51, "a*": 4, "b*": -11, "C*": 12}, "sunlight_absorbed_by_an_opaque_piece_percent": 78, "daylight_through_a_10_nm_film_percent": 79, "width_of_hyperbolic_range_eV": 0.0, "absorption_of_a_small_sphere_in_water_um2_per_um3": {"400 to 700 nm": 4.6, "700 to 1350 nm": 3.8}, "mean_interband_ε2_from_800_to_2500_nm": 3.0}, "structure": {"cell": {"a": 3.975, "b": 5.31, "c": 11.826}, "sites": [["La", "4i", 0, 0, 0.3262], ["Yb", "2a", 0, 0, 0], ["H", "4h", 0, 0.2455, 0.5], ["H", "4j", 0.5, 0, 0.1869], ["H", "8l", 0, 0.2598, 0.147]], "relaxed_in": "r²SCAN", "starting_structure": "a guess, made by putting other elements into another crystal's structure, and relaxing or resizing it with learned potentials"}, "ground_state": {"method": "r²SCAN", "program": "dft", "energy_above_hull_meV_per_atom": 0, "magnetic_order": "ferromagnetic", "kind_of_order_is_decided_in_this_method": false}, "notes_on_the_results": {"notes": ["The free electrons' plasma energy is 1.08 eV (1.2 along a, 1.0 along b and 1.1 along c). The plasmon is given for light polarised along a, where the crystal conducts best. That polarisation's ε₁ first rises through zero at 0.41 eV, but with an ε₂ of 8.1 that is too damped to count as a plasmon. The lowest zero that is sharp, or has little loss, is the plasmon at 14.49 eV.", "Up to 8 eV, the mean ε₂ of the transitions between bands has local peaks of 3.1 at 1.6 eV, 8.2 at 3.8 eV and 7.0 at 5.4 eV. For light polarised along a, the ε₂ of the transitions between bands is already over 1 at 0.3 eV, the lowest energy that is looked at, so no onset is given. But it falls under 1 higher up. Counting only energies below 5 eV, it stays there longest from 2.40 eV, and that stretch ends at 2.60 eV. A clear window, in which it stays under 1 just above the plasmon, is looked for only where the plasmon lies under 5 eV.", "Between 0.5 and 5 eV, a small sphere of it in water absorbs with its most prominent peak at 1.84 eV, where its cross-section for each volume is 6.1 μm² per μm³ and ε is 4.8 + 3.7i for the polarisation that absorbs most. By 5 eV that cross-section has risen further, to 36. The sphere's plasmon needs ε₁ near −3.5 and a small ε₂.", "From 6.67 eV to 6.90 eV, ε₁ is negative for one polarisation and positive for another, and that is the widest of several such stretches. But to count as hyperbolic it has to be larger in size than ε₂ in both, and no such range is 0.05 eV wide. Within that stretch it comes nearest at 6.80 eV, where ε is 0.09 + 4.3i along a, −0.27 + 4.0i along b and 0.74 + 4.2i along c.", "The remaining notes are on the crystal's structure and ground state.", "The magnetic order is undecided, since the lowest states are too close to rank with confidence. DFT often gives a metal weak moments that the real one lacks, so this one's may not be real.", "r²SCAN puts ytterbium's filled 4f states too high, which often closes a gap, and then makes its magnetic order unreliable. In that functional the crystal's electrons nearly fill whole bands, so the real one may well be a semiconductor.", "Spin–orbit coupling takes the ground state's density of states at the Fermi level from 0.35 to 0.63 per eV per atom. So large a change may come from a sharp peak, and is then unreliable.", "Its moment on Yb probably comes from its 4f states lying too high, since divalent Yb has none."]}, "run_times": {"this_property": ["r²SCAN single point with independent-particle optics (11 atoms, 960 k-points, 71 empty bands, k·p interpolation between the k-points, spin-polarised): 12 min on 16 vCPUs (Intel Xeon)."]}}